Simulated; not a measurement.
{"formula": "ZrO2", "space_group": "P4_2/nmc", "property": "point defect", "of": {"defect": "interstitial Ni"}, "method": {"name": "r²SCAN supercell at one k-point, searched from several starting structures in PBEsol, corrected for its size, and set against HSE06's band edges, with the energies of the states that are stable or nearly so from a larger supercell of 144 atoms", "program": "VASP 6.6.1, with our DFT code for the band edges and the permittivity, and pydefect 0.10.1 for the correction", "known_error": "Twenty-nine levels of Ti to Cu, nearly all in tetrahedral semiconductors, were 0.2 eV from measured ones on average, but both in gaps of over 3.5 eV were 0.8 too high; formation energies were 0.5 eV off for Schottky and Frenkel pairs, nearly all in halides, and a like calculation of neutral oxygen vacancies was 0.8 eV off; those tests had no larger supercell."}, "notes": ["Charges from +4 to 0 were calculated, in a supercell of 60 atoms whose images lie 9.6 Å apart. There, at one mean-value k-point, away from Γ, VASP relaxed 23 defect structures with PBEsol, and then, with r²SCAN, the best at each charge that the defect held. A relaxation stops, often at its first step in the second functional, once it is predicted to gain under 4 meV more in the first or 8 meV in the second, and that gain is counted. One that runs out of steps may have up to 50 meV left. The size correction (after Kumagai and Oba) uses a static permittivity of 18 to 75 by axis.", "The remaining notes are on the crystal's structure and ground state.", "The gap in r²SCAN is typically 20 to 30% too narrow, by our tests."], "caution": "Some of these results are doubtful; see the notes after them.", "values": {"host_band_gap_eV": 5.71, "stable_charges": [4, 2, 1, 0], "further_charges_may_be_stable": true, "transition_levels": [{"charges": "+4/+2", "above_valence_band_eV": 1.69, "below_conduction_band_eV": 4.02}, {"charges": "+2/+1", "above_valence_band_eV": 3.47, "below_conduction_band_eV": 2.24}, {"charges": "+1/0", "above_valence_band_eV": 4.31, "below_conduction_band_eV": 1.4}], "formation_energy_with_fermi_level_at_valence_band_top_eV": {"+4": -6.87, "+3": -5.17, "+2": -3.5, "+1": -0.04, "0": 4.27}, "formation_energy_with_fermi_level_in_mid_gap_eV": 2.2, "growth_for_these_energies": {"favours_the_defect": "most", "chemical_potentials_from_elements_at_0_K_eV": {"Ni": 0.0}, "in_equilibrium_with": ["elemental Ni"]}, "unpaired_electrons": {"+4": null, "+2": 2, "+1": 1, "0": 0}, "capture_of_a_carrier": {"charge_before": 1, "captures": "hole", "zero_phonon_line_eV": 3.47, "relaxation_energy_eV": 1.31, "mean_phonon_energy_meV": 51, "huang_rhys_factor": 26.0, "classical_barrier_to_nonradiative_capture_eV": 0.88, "emission_peak_if_radiative_eV": 2.15, "emission_width_at_300_K_eV": 0.7}}, "structure": {"origin_choice": 2, "cell": {"a": 3.601, "c": 5.228}, "sites": [["Zr", "2a", 0.75, 0.25, 0.75], ["O", "4d", 0.25, 0.25, 0.0532]], "relaxed_in": "r²SCAN", "starting_structure": "a calculated one from the Materials Project"}, "ground_state": {"method": "r²SCAN", "program": "our DFT code", "energy_above_hull_meV_per_atom": 27, "magnetic_order": "none"}, "notes_on_the_results": {"notes": ["Aligned by the mean electrostatic potential, HSE06's valence-band top lies 0.73 eV below r²SCAN's, and its conduction-band bottom 0.39 eV above r²SCAN's, whose gap is 4.59 eV with the supercell's settings. Unless it is said below, a deep level stays put while those edges move, so its depth changes by that edge's shift.", "With r²SCAN, VASP also relaxed the states that are stable or nearly so in a larger supercell, of 144 atoms whose images lie 12.7 Å apart, and corrected them likewise. That changed their energies by −0.55 eV at +4, −0.34 eV at +3, −0.21 eV at +2, −0.13 eV at +1 and −0.01 eV at 0. The results include those changes, while the structures, the relaxation that follows a capture and any other state's energy are the first cell's. Counting from the valence-band top, the first cell alone gave (+4/+3) at 1.50 eV; (+3/+2) at 1.53 eV; (+2/+1) at 3.39 eV; (+1/0) at 4.18 eV. A still larger cell might move (+4/+2), (+1/0) and the formation energy by up to as much again, either way.", "The level (+4/+2) takes more than one electron at once, but there the charge +3 lies 0.02 eV higher, so near that a negative U isn't shown.", "At a charge of +2, with two unpaired electrons and 74% of the atoms' spin on one Ni, it has 6 O at 1.99 to 2.05 Å. At a charge of +1, with one unpaired electron and 76% of the atoms' spin on one Ni, it has 5 O at 1.97 to 2.23 Å. At a charge of +4, it has 6 O at 1.85 to 1.90 Å. At a charge of 0, it has 4 O at 1.98 to 2.07 Å.", "At a charge of +1 the defect can capture a hole from the valence-band top, which frees 3.47 eV. The atoms then move, by 3.6 amu^½ Å in mass-weighted distance, and give 1.31 eV to phonons, so the emission peaks at 2.15 eV. Of that relaxation, 0.39 eV is the correction for the cell's size, mostly for the ions' polarisation beyond it. The motion and its forces are only those within the cell. By the forces that set off that motion, the phonons' mean energy is 51 meV, and so the Huang–Rhys factor is 26. That makes the band 0.61 eV wide at half its height in the cold, and 0.70 eV at 300 K. The two states' parabolas cross 0.88 eV up, which is the classical barrier to capture without light. Any error in HSE06's gap passes into these energies. Stiff modes rule the phonons' mean energy, so the Huang–Rhys factor is a lower bound. This isn't the light of a transition within Ni's own d or f shells, which wasn't calculated. The hole is taken from its band's edge, though by this method it first traps itself in this crystal, by 0.48 eV, which would lower the zero-phonon line by as much. In our tests in GaN, this method's emission peaks were 0.15 to 0.9 eV too low.", "Where Ni has a partly filled d or f shell, its levels are less sure, since r²SCAN misplaces such a shell. The spin isn't settled, since in the first supercell, with two unpaired electrons the charge of +4 lies only about 0.12 eV higher than with none. No run was made at a negative charge, since the search stops where PBEsol shows no level of the defect's own for more electrons, so such a state isn't ruled out.", "With the Fermi level less than 1.75 eV above the valence-band top its energy is below zero, so it would form until it had pushed the Fermi level back.", "The size correction reaches 1.6 eV in the first supercell, so the energy at a charge of +4 is less sure. No charge more positive than +4 was calculated, though it may reach one, so a level may be missing, and the formation energy too high. Only its likeliest places were calculated, so a lower one may have been missed. Only the nearest neighbours are listed, so longer bonds may be left out. HSE06 often makes so wide a gap too narrow, by a few tenths of an eV or, in the widest, by over 2 eV, so levels may lie further from one edge or both than is given, and one just inside the true gap may be missed. The edges' error also passes into the formation energies of charged states, and of those with a shallow or localised carrier.", "The functionals r²SCAN, HSE06 and DD-RSH-CAM agree that this defect can turn positive (a donor level), but not on its charges: in r²SCAN it is stable at a charge of +4, +2, +1 and 0; in HSE06 and DD-RSH-CAM at +4, +3, +2, +1 and 0. A level counts here however deep it is, and needn't dope the crystal. Further charges may be stable in each. Of the levels that can be compared, (+1/0) differs most: r²SCAN, HSE06 and DD-RSH-CAM put it 75%, 85% and 99% of the way up their gaps, and differ by 24% of the gap. These results aren't independent: each hybrid starts from r²SCAN's structures and spins and tries no other charge, and r²SCAN takes HSE06's band edges.", "Across a series of dopants between the atoms in this crystal, r²SCAN, HSE06 and DD-RSH-CAM mostly agree on the trend of the levels that all three give as values. Among 11 dopants, 33 pairs of those levels have the same charges and lie at least 5% of the gap apart in some functional, and all three put 28 of these pairs in the same order. That leaves out any level that one of them doesn't settle, on which they may agree less. On whether a dopant can turn positive, negative, both or neither anywhere in the gap, they agree for 10 of the 11 whose stable charges all three give.", "The remaining notes are on the crystal's structure and ground state.", "The crystal lies 27 meV per atom above another structure of this formula, a measured one (COD 2300296) in space group P2_1/c."]}, "run_times": {"this_property": ["Our DFT code, r²SCAN single point (6 atoms, 150 k-points): 6 s on 4 vCPUs (Intel Xeon).", "Our DFT code, HSE06 single point with band energies (6 atoms, 72 k-points, bands at 4 k-points): 11 s on 16 vCPUs (AMD EPYC).", "Our DFT code, r²SCAN single point with band energies (6 atoms, 256 k-points, bands at 4 k-points): 9 s on 4 vCPUs (Intel Xeon).", "Our DFT code, r²SCAN DFPT Γ-point phonons, permittivity and Born charges with their ground state (6 atoms, 150 k-points, further k-points of its own for the field's response): 19 s on 4 vCPUs (AMD EPYC).", "pydefect, finite-size charge corrections, 32 runs: 2 to 3 s each on 4 vCPUs, summing to 75 s.", "Its runs, timed or not, include those on the perfect crystal, and any on an element, but not those behind its hull of competing phases."]}}